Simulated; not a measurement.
{"formula": "NaLuS2", "space_group": "R-3m", "property": "Seebeck coefficient against doping and temperature", "of": {"carriers": "holes"}, "method": {"name": "Boltzmann equation at a constant relaxation time, on HSE06's bands with spin–orbit coupling, as our own script fitted them to its levels and r²SCAN's", "program": "The DFT code and BoltzTraP2 26.3.1", "known_error": "In our only tests with gaps over 1 eV in r²SCAN, on three oxides and TiCoSb, whose gaps reach 2.2 eV, it fell short of all 14 measured coefficients, typically by a third."}, "notes": ["BoltzTraP2 interpolated the bands from 276 k-points that symmetry leaves distinct, and misses further points near the edges by about 1 meV.", "Each mass is that of one parabolic band with as many holes and the same conductivity or Seebeck coefficient.", "The values without an axis are for grains of all orientations side by side.", "While one sign of carrier conducts, the coefficient depends on how the relaxation time changes with energy, and not on its length. The second set of values has scattering in proportion to the density of states, which in doped crystals missed measurements by more, nearly always falling short, and sometimes had the wrong sign.", "Doping only moves the Fermi level in the static crystal's bands, which is crude at 10²¹ per cm³. Phonon drag and polarons are left out, and whether the crystal can be so doped or so heated isn't calculated.", "The remaining notes are on the crystal's structure and ground state.", "The gap in r²SCAN is typically 20 to 30% too narrow, by our tests."], "structure": {"cell": {"a": 3.886, "c": 19.825}, "sites": [["Na", "3a", 0, 0, 0], ["Lu", "3b", 0, 0, 0.5], ["S", "6c", 0, 0, 0.2414]], "relaxed_in": "r²SCAN", "starting_structure": "a measured one from the Crystallography Open Database"}, "values": {"net_doping_per_cm3": [1e+18, 1e+19, 1e+20, 1e+21], "seebeck_coefficient_microvolt_per_K": {"300 K": [488, 295, 140, 67], "600 K": [629, 432, 250, 119], "900 K": [711, 513, 322, 158]}, "seebeck_coefficient_with_scattering_by_density_of_states_microvolt_per_K": {"300 K": [404, 213, 58, 30], "600 K": [520, 324, 144, 58], "900 K": [600, 402, 214, 88]}, "seebeck_coefficient_by_axis_microvolt_per_K": {"a": {"300 K": [487, 294, 139, 61], "600 K": [624, 427, 244, 112], "900 K": [704, 506, 314, 153]}, "c": {"300 K": [498, 306, 157, 106], "600 K": [691, 495, 315, 159], "900 K": [771, 573, 379, 190]}}, "conductivity_over_relaxation_time_1e18_per_ohm_m_s": {"300 K": [0.037, 0.36, 3.1, 22], "600 K": [0.028, 0.28, 2.6, 22], "900 K": [0.024, 0.24, 2.3, 21]}, "conductivity_over_relaxation_time_by_axis_1e18_per_ohm_m_s": {"a": {"300 K": [0.052, 0.51, 4.3, 28], "600 K": [0.039, 0.38, 3.6, 28], "900 K": [0.032, 0.32, 3.1, 27]}, "c": {"300 K": [0.0066, 0.065, 0.57, 8.1], "600 K": [0.0066, 0.066, 0.67, 8.7], "900 K": [0.0077, 0.077, 0.78, 9.0]}}, "fermi_level_below_the_valence_band_top_eV": {"300 K": [-0.08, -0.02, 0.07, 0.22], "600 K": [-0.23, -0.11, 0.02, 0.2], "900 K": [-0.42, -0.24, -0.06, 0.18]}, "conductivity_mass_in_electron_masses": {"300 K": [0.76, 0.78, 0.92, 1.3], "600 K": [1.0, 1.0, 1.1, 1.3], "900 K": [1.2, 1.2, 1.2, 1.4]}, "seebeck_mass_in_electron_masses": {"300 K": [0.96, 0.98, 1.2, 2.3], "600 K": [1.4, 1.4, 1.6, 2.2], "900 K": [1.8, 1.8, 1.9, 2.2]}, "highest_power_factor_over_relaxation_time_1e10_W_per_m_K2_s": {"300 K": 9.7, "600 K": 30, "900 K": 52}, "doping_at_that_power_factor_per_cm3": {"300 K": 1e+21, "600 K": 1e+21, "900 K": 1e+21}, "seebeck_coefficient_at_that_power_factor_microvolt_per_K": {"300 K": 67, "600 K": 119, "900 K": 158}, "with_a_coefficient_of_at_least_100_microvolt_per_K": {"highest_power_factor_over_relaxation_time_1e10_W_per_m_K2_s": {"300 K": 7.3}, "doping_at_that_power_factor_per_cm3": {"300 K": 3e+20}, "seebeck_coefficient_at_that_power_factor_microvolt_per_K": {"300 K": 101}}, "gap_of_these_bands_eV": 3.21}, "ground_state": {"method": "r²SCAN", "program": "dft", "energy_above_hull_meV_per_atom": 0, "magnetic_order": "none"}, "notes_on_the_results": {"notes": ["The bands are r²SCAN's, corrected by a fit to HSE06's own levels at 58 k-points. Near the edges the fit misses a point that is left out of it by about 4 meV, on average.", "The bands have a gap of 3.21 eV, against a gap of 2.63 eV in r²SCAN with spin–orbit coupling.", "Within 0.3 eV of their top, the valence bands have maxima at Γ (one valley) and at Γ (one valley, 0.10 eV lower).", "The highest power factor is sought among the dopings of 10¹⁷ to 10²¹ per cm³ that give the coefficient the carriers' own sign, and leave the Fermi level within 0.5 eV of the gap. At 300, 600 and 900 K it is still rising at one of those limits. At 300 K its coefficient is under 100 μV/K in size, so the carriers' own conduction of heat would leave a poor thermoelectric."]}, "run_times": {"this_property": ["r²SCAN+SOC single point with band energies, 5 runs (4 atoms, 108 k-points): from 5 s (bands at 10 k-points) to 21 s (bands at 75 k-points) on 4 vCPUs, summing to 66 s.", "r²SCAN+SOC single point with band energies (4 atoms, 108 k-points, bands at 149 k-points): 11 s on 16 vCPUs (AMD EPYC).", "Gaussian-process model of a hybrid's correction to the bands, 3 runs: 1 to 2 s each on 4 vCPUs (AMD EPYC), summing to 5 s.", "HSE06+SOC single point with band energies, 2 runs (4 atoms, 64 k-points, light settings): 32 s (bands at 28 k-points) and 38 s (bands at 20 k-points) on 16 vCPUs (AMD EPYC).", "BoltzTraP2, band interpolation and Boltzmann transport (4 atoms, 4 bands, 276 irreducible k-points): 8 s on 4 vCPUs (AMD EPYC).", "BoltzTraP2, band interpolation and search for valleys (4 atoms, 4 bands, 276 irreducible k-points): 5 s on 4 vCPUs (AMD EPYC).", "Together these used 27 vCPU-minutes."]}}